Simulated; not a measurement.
{"formula": "Nb6CrRu", "space_group": "I4/mmm", "property": "electric field gradients and quadrupole couplings", "method": {"name": "r²SCAN", "program": "dft", "known_error": "In our tests on 74 crystals, 83 quadrupole couplings of various elements lay typically 10% from the measured ones, and within 25% four times in five, though small ones can be far off."}, "notes": ["The gradients are for atoms at rest. Vzz is the tensor's principal value of largest size. A coupling is the size of eQVzz/h, for the isotope's tabulated quadrupole moment Q (Stone, IAEA, INDC(NDS)-0833, 2021). A site's number counts its element's sites in the structure's order.", "The remaining notes are on the crystal's structure and ground state.", "r²SCAN puts the magnetic metals Cr, Fe and Co too low in energy beside many of their compounds, so one that has been made can seem unstable, most of all where that element is among its competing phases."], "caution": "Some of these results are doubtful; see the notes after them.", "values": {"sites": {"Nb1": {"Vzz_1e21_V_per_m2": 4.03, "asymmetry": 0.0, "Vzz_axis": "along c", "isotope": "93Nb", "quadrupole_coupling_size_MHz": 31.1, "highest_NQR_line_MHz": 5.19}, "Nb2": {"Vzz_1e21_V_per_m2": 1.26, "asymmetry": 1.0, "isotope": "93Nb", "quadrupole_coupling_size_MHz": 9.78, "highest_NQR_line_MHz": 1.49}, "Cr": {"Vzz_1e21_V_per_m2": -4.07, "asymmetry": 0.0, "isotope": "53Cr", "quadrupole_coupling_size_MHz": 14.8, "highest_NQR_line_MHz": 7.39}, "Ru": {"Vzz_1e21_V_per_m2": -2.31, "asymmetry": 0.0, "isotope": "101Ru", "quadrupole_coupling_size_MHz": 25.7, "highest_NQR_line_MHz": 7.72}}}, "structure": {"cell": {"a": 4.524, "c": 12.971}, "sites": [["Nb", "4e", 0, 0, 0.2473], ["Nb", "8g", 0, 0.5, 0.1195], ["Cr", "2a", 0, 0, 0], ["Ru", "2b", 0, 0, 0.5]], "relaxed_in": "r²SCAN", "starting_structure": "a calculated one from the Alexandria database"}, "ground_state": {"method": "r²SCAN", "program": "dft", "energy_above_hull_meV_per_atom": 72, "magnetic_order": "none"}, "notes_on_the_results": {"notes": ["At Nb2, a coarser mesh of k-points changes the gradient by 9%.", "By Löwdin's projections, Nb1's d orbitals hold 4.39 electrons, and dxy + dx²−y² − (dxz + dyz)/2 − dz² is +0.02, with z along the axis of Vzz; Nb2's d orbitals hold 4.27 electrons, and dxy + dx²−y² − (dxz + dyz)/2 − dz² is +0.02, with z along the axis of Vzz. These counts move charge from anions to cations, so they compare only between sites with like neighbours, and to about 0.03 electron. A positive imbalance makes Vzz more positive, but uneven p orbitals, which aren't counted, often outweigh it.", "At Cr and Ru, a coarser mesh of k-points may change the gradient by up to a quarter, or by 0.04 × 10²¹ V/m² where it is small.", "Where the asymmetry is near 1, Vzz's sign and axis say little."]}, "run_times": {"this_property": ["r²SCAN single point with electric field gradients (8 atoms, 3,087 k-points): 9 s on 16 vCPUs (AMD EPYC).", "r²SCAN single point with electric field gradients (8 atoms, 1,600 k-points): 26 s on 4 vCPUs (AMD EPYC).", "r²SCAN single point (8 atoms, 800 k-points): 21 s on 4 vCPUs (AMD EPYC).", "Together these used 5.5 vCPU-minutes."]}}